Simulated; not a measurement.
{"formula": "Y2TiVO6", "space_group": "P2_1/c", "property": "lattice thermal conductivity", "of": {"temperature_K": 600}, "method": {"name": "the phonons' Boltzmann equation with three-phonon, four-phonon and isotope scattering but none by spins, and wave-like tunnelling between branches, on forces from r²SCAN+U", "program": "The DFT code, phono3py 4.13 and FourPhonon 1.3, with our own scripts for the force constants", "known_error": "In our test of r²SCAN near 300 K on 7 crystals with such strongly damped phonons, it was typically a factor of 1.4 from the measured value, and mostly too low. None of those was a metal or a magnet, or held hydrogen."}, "notes": ["The crystal is taken as perfectly ordered, and any mixing of its elements on one kind of site, as in a solid solution, would usually lower the conductivity, and greatly if their masses differ widely.", "The conductivity is a mean over directions, for the perfect lattice as it is at 0 K, whether or not that survives to this temperature.", "The force constants were fitted to the forces in 70 randomly displaced supercells, with Born charges found by perturbation theory with PBEsol+U, on the crystal as relaxed in that, with a U of 2.4 eV on V.", "The forces are those of the antiferromagnetic state that was calculated, at 0 K. Heat that the spins carry is left out, and so is their scattering of phonons. That scattering would lower the lattice's part, above all where the spins are disordered. In our test at 300 K, MnF₂, MnO and MnTe, and NiO and Fe₂O₃ with a U, came out at 0.7 to 1.4 times their measured conductivities, but Cr₂O₃ at 3.4 times.", "The strongest bonds set the cubic forces' share, which says little of a loosely held atom.", "The carriers' medians are weighted by the heat that each mode carries, and that of the free path needn't be the product of the other two. These medians follow whichever modes still carry the heat, so more scattering can raise them.", "Branches are counted from the lowest at each wavevector.", "The phonons' mesh has 315 wavevectors, and a listed mode's share of the heat is that of all its equivalent wavevectors together. The modes nearest Γ also stand for the longer waves that the mesh misses, so their shares, and those of the lowest frequencies, depend on the mesh.", "Tunnelling between branches is in the conductivity, and is left out of the shares of the heat and of the medians.", "An element's sites are numbered in the order in which the structure lists them.", "The heat capacity and the diffusivity too are the vibrations' alone.", "Wavevectors q are in the reciprocal axes of the conventional cell.", "The remaining notes are on the crystal's structure and ground state.", "In our tests on oxides, the gap in r²SCAN with a U missed measured ones by 0.5 eV on average, and was about as often too wide as too narrow.", "r²SCAN+U can choose the wrong magnetic order, or give one to a crystal that really has none."], "caution": "Some of these results are doubtful; see the notes after them.", "structure": {"cell": {"a": 5.305, "b": 5.648, "c": 9.263, "beta": 124.21}, "sites": [["Y", "4e", 0.2714, 0.0692, 0.7518], ["Ti", "2a", 0, 0, 0], ["V", "2d", 0.5, 0, 0.5], ["O", "4e", 0.1234, 0.0469, 0.242], ["O", "4e", 0.2444, 0.7062, 0.0635], ["O", "4e", 0.3565, 0.1858, 0.0556]], "relaxed_in": "r²SCAN+U (U = 1.4 eV on Ti and 1 eV on V)", "starting_structure": "a calculated one from the Alexandria database"}, "values": {"conductivity_W_per_m_K": 2.9, "conductivity_by_axis_W_per_m_K": {"a": 2.9, "b": 3.0, "c": 2.7}, "principal_conductivities_W_per_m_K": [2.7, 3.0, 3.0], "isotopically_pure_conductivity_W_per_m_K": 2.9, "conductivity_in_100_nm_grains_W_per_m_K": 2.4, "conductivity_by_axis_within_one_100_nm_grain_W_per_m_K": {"a": 2.4, "b": 2.5, "c": 2.2}, "frequency_below_which_heat_is_carried_in_100_nm_grains_cm-1": {"50%": 77, "90%": 276}, "percent_of_heat_by_the_lowest_three_branches_in_100_nm_grains": 68, "lattice_thermal_diffusivity_mm2_per_s": 0.87, "isochoric_heat_capacity_MJ_per_m3_K": 3.37, "heat_carriers": {"median_free_path_nm": 24, "median_speed_km_per_s": 3.6, "median_lifetime_ps": 4.3, "percent_of_heat_capacity_that_carries_half_the_heat": 0.33}, "frequency_below_which_heat_is_carried_cm-1": {"50%": 64, "90%": 249}, "percent_of_heat_by_frequency_cm-1": {"0 to 50": 24, "50 to 100": 51, "100 to 150": 6, "150 to 200": 5, "200 to 250": 4, "250 to 300": 4, "300 to 350": 1, "over 350": 4}, "percent_of_heat_by_branch": {"1": 23, "2": 23, "3": 29, "4": 2, "5": 1, "6": 1, "7 to 60": 21}, "modes_that_carry_the_most_heat": [{"branch": 3, "at": "q = (0, 1/7, 0)", "equivalent_wavevectors": 2, "frequency_cm-1": 64, "speed_km_per_s": 7.3, "lifetime_ps": 11, "percent_of_heat": 5.8}, {"branch": 3, "at": "q = (1/9, 0, 0)", "equivalent_wavevectors": 2, "frequency_cm-1": 60, "speed_km_per_s": 6.8, "lifetime_ps": 11, "percent_of_heat": 4.8}, {"branch": 3, "at": "q = (1/9, 0, −1/5)", "equivalent_wavevectors": 2, "frequency_cm-1": 57, "speed_km_per_s": 7.0, "lifetime_ps": 11, "percent_of_heat": 4.6}, {"branch": 3, "at": "q = (0, 0, 1/5)", "equivalent_wavevectors": 2, "frequency_cm-1": 62, "speed_km_per_s": 6.6, "lifetime_ps": 7.8, "percent_of_heat": 3.1}, {"branch": 3, "at": "q = (1/9, 1/7, −1/5)", "equivalent_wavevectors": 4, "frequency_cm-1": 88, "speed_km_per_s": 6.9, "lifetime_ps": 3.5, "percent_of_heat": 2.7}, {"branch": 3, "at": "q = (1/9, 1/7, 0)", "equivalent_wavevectors": 4, "frequency_cm-1": 88, "speed_km_per_s": 6.5, "lifetime_ps": 3.9, "percent_of_heat": 2.6}, {"branch": 3, "at": "q = (0, 1/7, 1/5)", "equivalent_wavevectors": 4, "frequency_cm-1": 90, "speed_km_per_s": 6.5, "lifetime_ps": 3.6, "percent_of_heat": 2.5}, {"branch": 1, "at": "q = (1/9, 1/7, 0)", "equivalent_wavevectors": 4, "frequency_cm-1": 45, "speed_km_per_s": 3.6, "lifetime_ps": 12, "percent_of_heat": 2.4}], "heat_capacity_weighted_anharmonic_linewidth_percent_of_frequency": 4.8, "cubic_forces_at_classical_thermal_displacements_percent_of_harmonic": 21, "four_phonon_percent_of_heat_carrying_phonons_scattering": 12, "tunnelling_percent_of_conductivity": 24}, "ground_state": {"method": "r²SCAN+U", "program": "dft", "energy_above_hull_meV_per_atom": 0, "magnetic_order": "antiferromagnetic"}, "notes_on_the_results": {"notes": ["The direction of the lowest principal value lies 6° from c.", "The conductivity would be 11% higher without four-phonon scattering, and unchanged in the relaxation-time approximation.", "Our own correction for the longest sound waves, which phono3py's mesh samples poorly, gives 16% of the conductivity.", "The grains' walls are taken to scatter every phonon. The conductivity in grains includes 0.70 W/(m K) of tunnelling, which was calculated again with the walls' scattering added to the modes' widths. The values by axis within one grain include tunnelling.", "Tunnelling isn't calculated again for the mean values without four-phonon scattering and with one isotope of each element, but is held at 0.70 W/(m K).", "By the fitted force constants, the lowest optical mode at Γ is 95 cm⁻¹, with 64% of its kinetic energy on Y, 22% on O (11% on O3 and 10% on O2) and 10% on Ti; and the lowest mode of the waves that double the cell, at q = (0, 0, 1/2), is 76 cm⁻¹, moving the atoms mostly along a, with 53% of its kinetic energy on Y, 24% on O, 12% on Ti and 10% on V. A mode can be low because its atoms are heavy, so these shares needn't show which atom is held most loosely.", "At 600 K its phonons are strongly damped. Heat then also shifts their frequencies, which is left out, and can change the value by a third or more.", "A separate calculation of its harmonic spectrum, by frozen waves, found no imaginary mode at its own wavevectors.", "The remaining notes are on the crystal's structure and ground state.", "The lowest calculated mixture of competing phases rests on the fitted energy of V, with which that metal's compounds are usually off by 0.1 eV for each of its atoms, and seldom by over 0.3. Alloys and other metal-rich compounds of V are left out in r²SCAN+U, and one of them might lower the mixture."]}, "run_times": {"this_property": ["Drawing of randomly displaced supercells: 2 s on 4 vCPUs (AMD EPYC).", "r²SCAN+U single point, 74 runs (spin-polarised): from 17 s (60 atoms, 12 k-points) to 3.2 min (100 atoms, 9 k-points) on 16 vCPUs, summing to 71 min.", "PBEsol+U single point (20 atoms, 48 k-points, spin-polarised): 23 s on 4 vCPUs (Intel Xeon).", "PBEsol+U single point, 2 runs (20 atoms, spin-polarised): 36 s (192 k-points) and 41 s (180 k-points) on 16 vCPUs (Intel Xeon).", "PBEsol+U relaxation, 2 runs (20 atoms, spin-polarised): 10 s (90 k-points, 2 steps) and 27 s (48 k-points, 6 steps) on 16 vCPUs.", "PBEsol+U single point with band energies, 2 runs (20 atoms, 180 k-points, spin-polarised): 52 s (bands at 62 k-points) and 59 s (bands at 281 k-points) on 16 vCPUs (Intel Xeon).", "PBEsol+U DFPT permittivity and Born charges with their ground state (20 atoms, 96 k-points, further k-points of its own for the field's response, spin-polarised): 2.5 min on 16 vCPUs (Intel Xeon).", "phono3py and FourPhonon, phonon Boltzmann transport with three-phonon scattering and randomly sampled four-phonon processes, after a fit of force constants to given forces (20 atoms, 315 three-phonon q-points): 4.8 min on 16 vCPUs (AMD EPYC).", "Together these used 22 vCPU-hours."]}}